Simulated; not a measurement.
{"formula": "Mn5Si3", "space_group": "Cmmm", "property": "plasma frequency and Fermi velocity", "method": {"name": "r²SCAN", "program": "The DFT code and BoltzTraP2 26.3.1", "known_error": "In our tests on 28 metals, its plasma frequencies missed the measured ones by 13% in the median and were mostly too high, most of all in the magnets Fe and FeSn, at 1.7 and 2.6 times the measured."}, "notes": ["BoltzTraP2 interpolated the bands from 475 irreducible k-points. The sums over the Fermi surface are at 300 K, without spin–orbit coupling. The plasma frequency is Drude's, unscreened. All electrons are taken to have one mean free path λ, which isn't calculated. Correlations that make electrons heavier are left out.", "These are the figures of the magnetic order that is given, and can change much with that order.", "The remaining notes are on the crystal's structure and ground state.", "r²SCAN can give a metal moments that are too large, or that the real one lacks, and can choose the wrong order."], "caution": "The crystal's structure or ground state is in some doubt; see the notes after the results.", "values": {"plasma_frequency_eV": 1.85, "rms_fermi_velocity_1e5_m_per_s": 1.68, "resistivity_times_mean_free_path_1e-16_ohm_m2": 25.9, "lowest_plasma_frequency_eV": 1.71, "highest_plasma_frequency_eV": 1.96, "resistivity_times_mean_free_path_along_best_axis_1e-16_ohm_m2": 22.7, "resistivity_times_mean_free_path_along_worst_axis_1e-16_ohm_m2": 31.1}, "structure": {"cell": {"a": 6.989, "b": 7.513, "c": 3.664}, "sites": [["Mn", "2a", 0, 0, 0], ["Mn", "4e", 0.25, 0.25, 0], ["Mn", "4h", 0.2793, 0, 0.5], ["Si", "2b", 0.5, 0, 0], ["Si", "4j", 0, 0.2267, 0.5]], "relaxed_in": "r²SCAN", "starting_structure": "a calculated one from the Alexandria database"}, "ground_state": {"method": "r²SCAN", "program": "dft", "energy_above_hull_meV_per_atom": 121, "magnetic_order": "antiferromagnetic", "kind_of_order_is_decided_in_this_method": false}, "notes_on_the_results": {"notes": ["The plasma frequency is 1.96 eV along a, 1.87 along b and 1.71 along c, with a root mean square of 1.85. On their own k-mesh, these sums have 0.56 states per eV and atom at the Fermi level.", "The resistivity times λ is 22.7 × 10⁻¹⁶ Ω m² along a, 25.2 along b and 31.1 along c, with a harmonic mean of 25.9.", "The remaining notes are on the crystal's structure and ground state.", "The crystal lies 121 meV per atom above another structure of this formula, a measured one (COD 9016260) in space group P6_3/mcm.", "The magnetic order is undecided, since the lowest states are too close to rank with confidence.", "In its magnetic order, a distortion shifts atoms by up to 0.05 Å, which is averaged out in the structure that is given."]}, "run_times": {"this_property": ["r²SCAN single point with band energies, 5 runs (16 atoms, 448 k-points, spin-polarised): from 43 s (bands at 81 k-points) to 94 s (bands at 320 k-points) on 16 vCPUs (AMD EPYC), summing to 5.7 min.", "BoltzTraP2, band interpolation and Boltzmann transport, 3 runs (16 atoms, 16 bands): from 4 s (81 irreducible k-points) to 5 s (475 irreducible k-points) on 4 vCPUs (AMD EPYC), summing to 13 s.", "Together these used 93 vCPU-minutes."]}}